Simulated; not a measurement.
{"formula": "La4InTe2Se", "space_group": "P2/m", "property": "plasma frequency and Fermi velocity", "method": {"name": "r²SCAN+rVV10", "program": "The DFT code and BoltzTraP2 26.3.1", "known_error": "In our tests on 28 metals, its plasma frequencies missed the measured ones by 13% in the median and were mostly too high, most of all in the magnets Fe and FeSn, at 1.7 and 2.6 times the measured."}, "notes": ["BoltzTraP2 interpolated the bands from 588 irreducible k-points. The sums over the Fermi surface are at 300 K, without spin–orbit coupling. The plasma frequency is Drude's, unscreened. All electrons are taken to have one mean free path λ, which isn't calculated. Correlations that make electrons heavier are left out."], "values": {"plasma_frequency_eV": 2.7, "rms_fermi_velocity_1e5_m_per_s": 4.11, "resistivity_times_mean_free_path_1e-16_ohm_m2": 29.9, "lowest_plasma_frequency_eV": 2.5, "highest_plasma_frequency_eV": 3.08, "resistivity_times_mean_free_path_along_best_axis_1e-16_ohm_m2": 25.6, "resistivity_times_mean_free_path_along_worst_axis_1e-16_ohm_m2": 33.7}, "structure": {"cell": {"a": 7.839, "b": 4.467, "c": 7.932, "beta": 108.86}, "sites": [["La", "2m", 0.258, 0, 0.766], ["La", "2n", 0.2511, 0.5, 0.2411], ["In", "1a", 0, 0, 0], ["Te", "1f", 0, 0.5, 0.5], ["Te", "1g", 0.5, 0, 0.5], ["Se", "1e", 0.5, 0.5, 0]], "relaxed_in": "r²SCAN+rVV10", "starting_structure": "a calculated one from the Alexandria database"}, "ground_state": {"method": "r²SCAN+rVV10", "program": "dft", "energy_above_hull_meV_per_atom": 41, "magnetic_order": "none"}, "notes_on_the_results": {"notes": ["The plasma frequency is 3.08 eV along [10−1], 2.50 along b and 2.50 along [101], with a root mean square of 2.70. On their own k-mesh, these sums have 0.55 states per eV and atom at the Fermi level.", "The resistivity times λ is 25.6 × 10⁻¹⁶ Ω m² along [10−1], 31.6 along b and 33.7 at 2° from [101], with a harmonic mean of 29.9."]}, "run_times": {"this_property": ["r²SCAN+rVV10 single point with band energies, 5 runs (8 atoms, 168 k-points): from 11 s (bands at 88 k-points) to 28 s (bands at 588 k-points) on 16 vCPUs (AMD EPYC), summing to 92 s.", "BoltzTraP2, band interpolation and Boltzmann transport, 3 runs (8 atoms, 5 bands): from 2 s (88 irreducible k-points) to 3 s (588 irreducible k-points) on 4 vCPUs (AMD EPYC), summing to 7 s.", "Together these used 25 vCPU-minutes."]}}